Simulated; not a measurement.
{"material": "Fm-3m PtIn₂(111) on Cmcm ZrSi(010)", "family": "joints between two conductors", "design": {"substrate": "ZrSi", "film": "PtIn2", "fit": 1}, "method": "One abrupt interface between two stoichiometric slabs in vacuum, at 0 K, with the film strained to the substrate. Indices are on the axes of each space group's standard setting. Each crystal was relaxed beforehand in r²SCAN+rVV10 in VASP. The learned potential PET-MAD ranked its faces and endings, and with D3 chose the arrangement, and but for magnetic metals and some other magnets set the film's thinning and inner displacements and each slab's far face, which DFT holds as they are. r²SCAN+rVV10 in our DFT code (PAW, 480 eV, dipole correction) relaxed up to 6 Å on each side of the interface, and the same atoms of each slab alone, for up to three pairs of endings. The values are those of the pair with the highest work of separation less the cost of its two cuts, which is the potential's less what the bare slabs gain in DFT.", "check_against_measurements": {"summary": "The works were compared with published values for 30 pairs. The 6 pairs of solid elements, whose values rest on estimated surface energies, were 0.27 J/m² off (root mean square), but the 24 of a metal on a carbide, nitride or boride, mostly measured as liquid drops and then raised by 28% (the median by which the solid metals' calculated surface energies exceed their liquids' measured surface tensions), were 1.3 J/m² too high on average, and their differences hardly beat predicting none (1.15 against 1.26 J/m²). The work functions of 41 faces, nearly all of elements, were 0.31 eV off, and 0.11 eV too low on average. Works between other compounds, and the distance, are unchecked. About a fifth of the library was added after this comparison: most of its magnets, ordered alloys and semimetals, every crystal of over 24 atoms, and those with Pr, Nd or a noble gas.", "properties": {"work of separation": {"bar": "missed, with an error in a change of 1.18 J/m², against a bar of 0.45 and 1.44 for predicting no change", "least_change_taken_as_resolved": "1.45 J/m²"}, "contact potential": {"bar": "missed, with an error in a change of 0.41 eV, against a bar of 0.30 and 0.82 for predicting no change", "least_change_taken_as_resolved": "0.45 eV"}}}, "warnings": ["Nothing tests how far the two crystals would react in time, or whether this interface could be grown. Other faces, endings or oxygen contents can give very different values."], "caution": "Some of these results are doubtful; see the notes after them.", "substrate": {"formula": "ZrSi", "space_group": "Cmcm", "lattice_lengths_A": [3.763, 9.933, 3.751], "face": "(010)", "cells_in_the_ending": 1, "outer_planes_before_relaxing": "Si, Zr at 0.7 Å, Zr at 2.7 Å", "on_the_relaxed_bare_face": "each element's outermost atom lies at a depth of 0.0 Å for Si and 0.5 Å for Zr", "bare_work_function_eV": 4.55}, "film": {"formula": "PtIn2", "space_group": "Fm-3m", "lattice_lengths_A": [6.387, 6.387, 6.387], "face": "(111)", "cells_in_the_ending": 1, "outer_planes_before_relaxing": "In, Pt at 0.9 Å, In at 1.8 Å", "on_the_relaxed_bare_face": "each element's outermost atom lies at a depth of 0.0 Å for In and 1.0 Å for Pt", "note": "The lattice lengths are the unstrained crystal's, and the bare levels the strained film's.", "bare_work_function_eV": 4.2}, "fit": "5 cells of PtIn₂(111) on 6 of ZrSi(010), with [1-21] along [100], in 84.7 Å² and 132 atoms; the film is strained by −0.3% and −3.8% in the plane and +2.9% along its normal", "values": {"work_of_separation_J_per_m2": 1.62, "shortest_distance_across_A": 2.49, "contact_potential_eV": -0.34}, "standard_errors": {}, "definitions": {"work_of_separation_J_per_m2": "The energy to part the interface into two relaxed slabs, with the film still strained.", "shortest_distance_across_A": "The shortest distance between an atom of the substrate and one of the film.", "contact_potential_eV": "The film's work function less the substrate's, on the bare faces that join."}, "search": ["the learned potential PET-MAD, with D3's dispersion, relaxed 32 placings, and has a work of separation of 1.76 J/m² for this one", "ZrSi ends, before relaxing and in one cell of its face, in Si, Zr at 0.7 Å, Zr at 2.7 Å", "PtIn₂ ends, before relaxing and in one cell of its face, in In, Pt at 0.9 Å, In at 1.8 Å"], "other_endings": [], "bonding": "shortest distance across 2.49 Å (Pt–Si, the film's atom first); contacts within 1.17 times their covalent radii and 0.7 Å of both atoms' shortest: Pt–Si 7.1 per nm² at 2.49–2.56 Å, In–Si 7.1 per nm² at 2.60–2.80 Å, In–Zr 7.1 per nm² at 2.99–3.14 Å, Pt–Zr 4.7 per nm² at 3.01–3.10 Å", "structure": {"cell_A": [[0.0, 7.526, 0.0], [-11.252, -3.763, 0.0], [0.0, 0.0, 43.2]], "symbols": "Si Zr Zr Si Si Zr Zr Si Si Zr Zr Si Si Zr Zr Si Si Zr Zr Si Si Zr Zr Si Si Zr Zr Si Si Zr Zr Si Si Zr Zr Si Si Zr Zr Si Si Zr Zr Si Si Zr Zr Si Si Zr Zr Si Si Zr Zr Si Si Zr Zr Si Si Zr Zr Si Si Zr Zr Si Si Zr Zr Si In Pt In In Pt In In Pt In In Pt In In Pt In In Pt In In Pt In In Pt In In Pt In In Pt In In Pt In In Pt In In Pt In In Pt In In Pt In In Pt In In Pt In In Pt In In Pt In In Pt In", "substrate_atoms": 72, "positions_from_the_learned_potential_A": [[-6.57, -0.0, 7.47], [-4.69, 1.88, 7.99], [-6.56, -0.0, 10.17], [-4.69, 1.88, 10.77], [-6.56, 1.88, 12.33], [-4.69, 0.0, 13.01], [-6.56, 1.88, 15.08], [-4.69, 0.0, 15.76], [-6.56, 0.0, 17.3], [-4.67, 1.88, 17.99], [-6.58, 0.02, 20.03], [-4.69, 1.9, 20.8], [-6.57, 3.76, 7.47], [-4.69, 5.64, 7.99], [-6.56, 3.76, 10.17], [-4.69, 5.65, 10.77], [-6.56, -1.88, 12.33], [-4.69, 3.76, 13.01], [-6.56, -1.88, 15.08], [-4.69, 3.76, 15.76], [-6.56, 3.76, 17.27], [-4.69, 5.65, 17.92], [-6.56, 3.73, 19.95], [-4.74, 5.59, 20.58], [-2.81, -0.0, 7.47], [-0.94, 1.88, 7.99], [-2.81, -0.0, 10.17], [-0.94, 1.88, 10.77], [-2.81, 1.88, 12.33], [-0.94, 0.0, 13.01], [-2.81, 1.88, 15.08], [-0.94, 0.0, 15.76], [-2.81, 0.0, 17.33], [-0.93, 1.89, 17.92], [-2.83, -0.01, 20.13], [-0.88, 1.83, 20.58], [-2.81, 3.76, 7.47], [-0.94, 5.64, 7.99], [-2.81, 3.76, 10.17], [-0.94, 5.65, 10.77], [-2.81, 5.64, 12.33], [-0.94, 3.76, 13.01], [-2.81, 5.64, 15.08], [-0.94, 3.76, 15.76], [-2.81, 3.76, 17.33], [-0.95, 5.64, 17.99], [-2.79, 3.75, 20.12], [-0.93, 5.67, 20.81], [-10.32, 3.76, 7.47], [-8.44, -1.88, 7.99], [-10.31, 3.76, 10.17], [-8.44, -1.88, 10.77], [-10.31, -1.88, 12.33], [-8.44, 3.76, 13.01], [-10.31, -1.88, 15.08], [-8.44, 3.76, 15.76], [-10.32, 3.76, 17.27], [-8.44, -1.87, 17.97], [-10.31, 3.73, 19.95], [-8.44, -2.01, 20.73], [-10.32, -0.0, 7.47], [-8.44, 1.88, 7.99], [-10.31, -0.0, 10.17], [-8.44, 1.88, 10.77], [-10.31, 1.88, 12.33], [-8.44, 0.0, 13.01], [-10.31, 1.88, 15.08], [-8.44, 0.0, 15.76], [-10.32, 0.0, 17.3], [-8.44, 1.87, 17.92], [-10.29, 0.02, 20.03], [-8.44, 1.96, 20.66], [-8.42, 4.32, 35.73], [-8.42, 1.79, 34.81], [-10.67, 3.02, 33.8], [-8.42, 1.82, 32.01], [-10.68, 3.04, 31.02], [-8.43, 4.27, 30.03], [-10.68, 3.07, 28.22], [-8.42, 4.38, 27.13], [-8.43, 1.77, 26.68], [-8.43, -2.74, 24.32], [-8.43, 2.09, 24.13], [-10.55, 3.02, 22.82], [-1.67, 0.56, 35.73], [-1.67, 5.55, 34.81], [-3.92, -0.74, 33.8], [-1.67, 5.58, 32.01], [-3.92, -0.72, 31.02], [-1.67, 0.5, 30.03], [-3.92, -0.69, 28.22], [-1.68, 0.51, 27.2], [-1.7, 5.52, 26.17], [-1.65, 0.56, 24.4], [-1.74, 5.64, 23.19], [-4.14, -0.73, 22.86], [-10.67, 0.56, 35.73], [-10.67, -1.97, 34.81], [-1.67, 3.02, 33.8], [-10.67, -1.95, 32.01], [-1.67, 3.04, 31.02], [-10.68, 0.5, 30.03], [-1.67, 3.07, 28.22], [-10.74, 0.52, 27.24], [-10.72, -2.0, 26.25], [-10.66, 0.5, 24.51], [-10.33, -1.88, 22.33], [-1.48, 3.04, 22.85], [-6.17, 0.56, 35.73], [-6.17, -1.97, 34.81], [-8.42, -0.74, 33.8], [-6.17, -1.95, 32.01], [-8.43, -0.72, 31.02], [-6.17, 0.5, 30.03], [-8.43, -0.69, 28.22], [-6.11, 0.52, 27.24], [-6.13, -2.0, 26.24], [-6.2, 0.51, 24.52], [-6.54, -1.89, 22.32], [-8.43, 0.01, 22.57], [-3.92, 4.32, 35.73], [-3.92, 1.79, 34.81], [-6.17, 3.02, 33.8], [-3.92, 1.82, 32.01], [-6.17, 3.04, 31.02], [-3.92, 4.27, 30.03], [-6.17, 3.07, 28.22], [-3.92, 4.27, 27.2], [-3.9, 1.76, 26.17], [-3.95, 4.31, 24.41], [-3.87, 1.87, 23.18], [-6.31, 3.01, 22.82]], "relaxed_positions_A": [[-6.57, -0.0, 7.47], [-4.69, 1.88, 7.99], [-6.56, -0.0, 10.17], [-4.69, 1.88, 10.77], [-6.56, 1.88, 12.33], [-4.69, 0.0, 13.01], [-6.56, 1.88, 15.08], [-4.69, 0.0, 15.76], [-6.56, 0.01, 17.31], [-4.68, 1.89, 18.03], [-6.57, 0.04, 20.05], [-4.66, 1.94, 20.88], [-6.57, 3.76, 7.47], [-4.69, 5.64, 7.99], [-6.56, 3.76, 10.17], [-4.69, 5.65, 10.77], [-6.56, -1.88, 12.33], [-4.69, 3.76, 13.01], [-6.56, -1.88, 15.08], [-4.69, 3.76, 15.76], [-6.56, 3.76, 17.29], [-4.7, 5.66, 17.96], [-6.55, 3.75, 19.97], [-4.75, 5.62, 20.64], [-2.81, -0.0, 7.47], [-0.94, 1.88, 7.99], [-2.81, -0.0, 10.17], [-0.94, 1.88, 10.77], [-2.81, 1.88, 12.33], [-0.94, 0.0, 13.01], [-2.81, 1.88, 15.08], [-0.94, 0.0, 15.76], [-2.81, 0.01, 17.35], [-0.93, 1.9, 17.96], [-2.84, 0.02, 20.11], [-0.88, 1.85, 20.64], [-2.81, 3.76, 7.47], [-0.94, 5.64, 7.99], [-2.81, 3.76, 10.17], [-0.94, 5.65, 10.77], [-2.81, 5.64, 12.33], [-0.94, 3.76, 13.01], [-2.81, 5.64, 15.08], [-0.94, 3.76, 15.76], [-2.81, 3.77, 17.34], [-0.95, 5.65, 18.03], [-2.79, 3.78, 20.1], [-0.96, 5.7, 20.88], [-10.32, 3.76, 7.47], [-8.44, -1.88, 7.99], [-10.31, 3.76, 10.17], [-8.44, -1.88, 10.77], [-10.31, -1.88, 12.33], [-8.44, 3.76, 13.01], [-10.31, -1.88, 15.08], [-8.44, 3.76, 15.76], [-10.32, 3.76, 17.29], [-8.44, -1.86, 18.0], [-10.33, 3.75, 19.97], [-8.45, -2.0, 20.78], [-10.32, -0.0, 7.47], [-8.44, 1.88, 7.99], [-10.31, -0.0, 10.17], [-8.44, 1.88, 10.77], [-10.31, 1.88, 12.33], [-8.44, 0.0, 13.01], [-10.31, 1.88, 15.08], [-8.44, 0.0, 15.76], [-10.32, 0.02, 17.31], [-8.44, 1.88, 17.94], [-10.3, 0.04, 20.05], [-8.44, 1.98, 20.68], [-8.41, 4.25, 35.8], [-8.41, 1.72, 34.88], [-10.66, 2.95, 33.87], [-8.41, 1.74, 32.08], [-10.67, 2.96, 31.09], [-8.41, 4.19, 30.1], [-10.67, 2.99, 28.29], [-8.41, 4.29, 27.21], [-8.41, 1.67, 26.72], [-8.44, -2.73, 24.36], [-8.43, 2.09, 24.19], [-10.54, 3.01, 22.86], [-1.66, 0.49, 35.8], [-1.66, 5.48, 34.88], [-3.91, -0.81, 33.87], [-1.66, 5.5, 32.08], [-3.91, -0.8, 31.09], [-1.66, 0.43, 30.1], [-3.91, -0.77, 28.29], [-1.64, 0.43, 27.27], [-1.69, 5.44, 26.24], [-1.65, 0.53, 24.47], [-1.7, 5.58, 23.32], [-4.08, -0.79, 22.89], [-10.66, 0.49, 35.8], [-10.66, -2.05, 34.88], [-1.66, 2.95, 33.87], [-10.66, -2.02, 32.08], [-1.66, 2.96, 31.09], [-10.66, 0.43, 30.1], [-1.66, 2.99, 28.29], [-10.73, 0.44, 27.29], [-10.68, -2.08, 26.32], [-10.65, 0.44, 24.52], [-10.34, -1.85, 22.4], [-1.56, 2.99, 22.88], [-6.16, 0.49, 35.8], [-6.16, -2.05, 34.88], [-8.41, -0.81, 33.87], [-6.16, -2.02, 32.08], [-8.41, -0.8, 31.09], [-6.16, 0.43, 30.1], [-8.41, -0.77, 28.29], [-6.1, 0.43, 27.3], [-6.13, -2.09, 26.31], [-6.22, 0.43, 24.53], [-6.55, -1.85, 22.39], [-8.44, 0.06, 22.55], [-3.91, 4.25, 35.8], [-3.91, 1.72, 34.88], [-6.16, 2.95, 33.87], [-3.91, 1.74, 32.08], [-6.16, 2.96, 31.09], [-3.91, 4.19, 30.1], [-6.16, 2.99, 28.29], [-3.92, 4.19, 27.28], [-3.88, 1.67, 26.25], [-3.94, 4.28, 24.49], [-3.93, 1.81, 23.33], [-6.31, 3.02, 22.86]], "largest_force_eV_per_A": 0.025}, "notes_on_the_results": {"warnings": ["The joined cell has rearranged, moving an atom of Pt in PtIn₂ by 1.2 Å, and another search could end elsewhere."]}, "run_times": ["structure search with the learned potential PET-MAD and D3 (132 atoms): 154 s on 16 vCPUs (AMD EPYC).", "r²SCAN+rVV10 relaxation of a slab in our DFT code, 3 runs (60 to 132 atoms): 76 to 337 s each on 16 vCPUs (Intel Xeon).", "r²SCAN+rVV10 single point of a slab in our DFT code (132 atoms): 193 s on 60 vCPUs (AMD EPYC).", "r²SCAN+rVV10 single point of a slab in our DFT code, 2 runs (60 to 72 atoms): 77 to 110 s each on 16 vCPUs (Intel Xeon)."]}